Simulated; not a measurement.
{"formula": "Fe5IrSi2", "space_group": "P-4m2", "property": "plasma frequency and Fermi velocity", "method": {"name": "r²SCAN", "program": "The DFT code and BoltzTraP2 26.3.1", "known_error": "In our tests on 28 metals, its plasma frequencies missed the measured ones by 13% in the median and were mostly too high, most of all in the magnets Fe and FeSn, at 1.7 and 2.6 times the measured."}, "notes": ["BoltzTraP2 interpolated the bands from 486 irreducible k-points. The sums over the Fermi surface are at 300 K, without spin–orbit coupling. The plasma frequency is Drude's, unscreened. All electrons are taken to have one mean free path λ, which isn't calculated. Correlations that make electrons heavier are left out.", "These are the figures of the magnetic order that is given, and can change much with that order.", "The remaining notes are on the crystal's structure and ground state.", "r²SCAN puts the magnetic metals Cr, Fe and Co too low in energy beside many of their compounds, so one that has been made can seem unstable, most of all where that element is among its competing phases.", "r²SCAN can give a metal moments that are too large, or that the real one lacks, and can choose the wrong order."], "values": {"plasma_frequency_eV": 4.91, "rms_fermi_velocity_1e5_m_per_s": 4.13, "resistivity_times_mean_free_path_1e-16_ohm_m2": 9.84, "lowest_plasma_frequency_eV": 4.7, "highest_plasma_frequency_eV": 5.01, "resistivity_times_mean_free_path_along_best_axis_1e-16_ohm_m2": 9.66, "resistivity_times_mean_free_path_along_worst_axis_1e-16_ohm_m2": 9.94, "spin_polarisation_of_current_percent": 48}, "structure": {"cell": {"a": 4.045, "c": 5.697}, "sites": [["Fe", "1a", 0, 0, 0], ["Fe", "1b", 0.5, 0.5, 0], ["Fe", "1c", 0.5, 0.5, 0.5], ["Fe", "2g", 0, 0.5, 0.2327], ["Ir", "1d", 0, 0, 0.5], ["Si", "2g", 0, 0.5, 0.7551]], "relaxed_in": "r²SCAN", "starting_structure": "a calculated one from the Open Quantum Materials Database"}, "ground_state": {"method": "r²SCAN", "program": "dft", "energy_above_hull_meV_per_atom": 11, "magnetic_order": "ferromagnetic"}, "notes_on_the_results": {"notes": ["The plasma frequency is 5.01 eV in the ab plane and 4.70 along c, with a root mean square of 4.91.", "The resistivity times λ is 9.94 × 10⁻¹⁶ Ω m² in the ab plane and 9.66 along c, with a harmonic mean of 9.84.", "The mean plasma frequency is 4.23 eV for the majority spin and 2.49 eV for the minority spin, which add in squares. In these sums the two spins have 0.23 and 0.40 states per eV and atom, with root-mean-square velocities of 5.92 and 2.63 × 10⁵ m/s. With one relaxation time, the current's spin polarisation is 48%, in favour of the majority spin."]}, "run_times": {"this_property": ["r²SCAN single point with band energies, 5 runs (8 atoms, 864 k-points, spin-polarised): from 19 s (bands at 90 k-points) to 36 s (bands at 320 k-points) on 16 vCPUs (AMD EPYC), summing to 2.2 min.", "BoltzTraP2, band interpolation and Boltzmann transport, 3 runs (8 atoms, 10 bands): from 13 s (90 irreducible k-points) to 15 s (486 irreducible k-points) on 4 vCPUs (AMD EPYC), summing to 42 s.", "Together these used 38 vCPU-minutes."]}}